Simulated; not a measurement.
{"formula": "C12H8CdCl2N2", "space_group": "C2/c", "property": "spin–orbit splittings at the band edges", "method": {"name": "r²SCAN with spin–orbit coupling", "program": "dft", "known_error": "In our tests on 11 semiconductors with no atom heavier than tellurium, r²SCAN's split-off energies were typically 5% under the measured ones (in Carrier and Wei, arXiv:cond-mat/0403409), while its gaps are usually too narrow, and its spin splittings have had only one test against measurement (Sakano et al., arXiv:1205.3005)."}, "notes": ["The bands, and so the gap, were made self-consistent with spin–orbit coupling, with no atom moved.", "The crystal has an inversion, which with time reversal keeps every level twofold, so no band's spins are split.", "Coordinates of k are in the reciprocal axes of the conventional cell.", "The remaining notes are on the crystal's structure and ground state.", "The gap in r²SCAN+rVV10 is typically 20 to 30% too narrow, by our tests."], "structure": {"cell": {"a": 16.267, "b": 10.485, "c": 7.168, "beta": 107.71}, "sites": [["N", "8f", 0.0763, 0.2447, 0.3992], ["H", "8f", 0.0705, 0.1919, 0.8765], ["H", "8f", 0.1746, 0.339, 0.5973], ["H", "8f", 0.1955, 0.0701, 0.0929], ["H", "8f", 0.2581, 0.1393, 0.7282], ["Cd", "4e", 0, 0.4276, 0.25], ["C", "8f", 0.0391, 0.1025, 0.8197], ["C", "8f", 0.0409, 0.132, 0.326], ["C", "8f", 0.081, 0.0142, 0.3953], ["C", "8f", 0.1507, 0.2456, 0.541], ["C", "8f", 0.1619, 0.0184, 0.5399], ["C", "8f", 0.1966, 0.1341, 0.6142], ["Cl", "8f", 0.1002, 0.4242, 0.0046]], "relaxed_in": "r²SCAN+rVV10", "starting_structure": "a measured one from the Crystallography Open Database"}, "values": {"r²SCAN_gap_without_the_coupling_eV": 2.89, "r²SCAN_gap_with_the_coupling_eV": 2.89, "valence_top_at": "near k = (0.5, 0, −0.12)", "conduction_bottom_at": "zone-boundary point k = (1, 0, 0)", "valence_spin_splitting_meV": 0, "valence_spin_splitting_coefficient_α_eV_Å": 0, "conduction_spin_splitting_meV": 0, "conduction_spin_splitting_coefficient_α_eV_Å": 0}, "ground_state": {"method": "r²SCAN+rVV10", "program": "dft", "energy_above_hull_meV_per_atom": 185, "magnetic_order": "none"}, "notes_on_the_results": {"notes": ["Without the coupling, neither edge is a threefold level that lies clear of the other bands, so no split-off energy is given."]}, "run_times": {"this_property": ["r²SCAN single point, 2 runs (50 atoms): 6 s (24 k-points) and 14 s (72 k-points) on 16 vCPUs (AMD EPYC).", "r²SCAN single point with band energies, 3 runs (50 atoms, 24 k-points): from 10 s (bands at 17 k-points) to 14 s (bands at 69 k-points) on 16 vCPUs (AMD EPYC), summing to 35 s.", "r²SCAN+SOC single point with band energies (50 atoms, 24 k-points, with a search for the band edges over many further k-points): 34 s on 16 vCPUs (AMD EPYC).", "Together these used 24 vCPU-minutes."]}}